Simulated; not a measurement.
{"formula": "TiFe", "space_group": "Pm-3m", "property": "orbital make-up of the electronic states", "method": {"name": "r²SCAN, with Löwdin's projections of the states", "program": "our DFT code", "known_error": "In our tests on 61 crystals, our DFT code and VASP agreed within 0.05 eV on a centre and 1 point on a share nine times in ten, but another choice of orbitals often changes a share by 10 to 60% of itself, and typically moves a centre by 0.1 eV, or by 0.3 for an early metal's d and 0.7 for a metal's p."}, "notes": ["Our DFT code projects the states on free atoms' orbitals, made orthogonal by Löwdin's method, and our own script averages over energy, so counts and shares are approximate.", "A shell's centre is the mean energy of the middle 80% of its filled states, over all its element's atoms, and its marks are the means around their 10% and 90% points. Its count includes its share of the bonds, so a formally empty shell has one too.", "Energies are from the Fermi level, and states are counted down to −12 eV, or −17 for Ti 3d. A shell may have gaps between its marks, so its centre is a mean and needn't be a level. Weight in a distant band can pull a mark far out, and the centre too.", "Densities of states are of both spins, and are converged to about 5%, except beside narrow peaks and in dips. Those at the Fermi level are averaged over about 0.1 eV, so beside a steep edge they take in its tail.", "The rest of the states lies in shells that aren't named, such as most elements' outer s, or in no orbital, as between the atoms. Most metals' empty p shells aren't projected on, so their neighbours' counts and shares take in part of that weight."], "values": {"filled_shells": {"Ti 3d": {"electrons_per_atom": 2.9, "centre_eV": -2.47, "lower_mark_eV": -4.0, "upper_mark_eV": -1.2}, "Fe 3d": {"electrons_per_atom": 7.0, "centre_eV": -2.09, "lower_mark_eV": -3.4, "upper_mark_eV": -1.2}}, "states_at_the_fermi_level_per_eV_per_atom": 0.19, "mean_states_per_eV_per_atom_in_ranges_from_the_fermi_level": {"−1.5 to 0 eV": 0.88, "−0.3 to 0 eV": 0.18, "0 to 0.3 eV": 0.19, "0 to 1.5 eV": 1.37}, "shares_at_the_fermi_level_percent": {"Ti 3d": 47, "Fe 3d": 30, "the rest": 23}, "states_at_the_fermi_level_per_eV_per_atom_of_its_element": {"Ti 3d": 0.18, "Fe 3d": 0.11}}, "structure": {"cell": {"a": 2.938}, "sites": [["Ti", "1a", 0, 0, 0], ["Fe", "1b", 0.5, 0.5, 0.5]], "relaxed_in": "r²SCAN", "starting_structure": "a measured one from the Crystallography Open Database"}, "ground_state": {"method": "r²SCAN", "program": "our DFT code", "energy_above_hull_meV_per_atom": 0, "magnetic_order": "none"}, "notes_on_the_results": {"notes": ["Within 1.5 eV of the Fermi level the density of states, per eV and atom and averaged over about 0.1 eV, is highest (3.00) at −1.45 eV. It stays above half of that from −2.53 to −1.23 eV. Within 1.5 eV of the Fermi level it is lowest (0.18) at −0.10 eV."]}, "run_times": {"this_property": ["Our DFT code, r²SCAN single point with density of states (2 atoms, 12×12×12 k-mesh, 22×22×22 k-mesh for the density of states): 3 s on 4 vCPUs (AMD EPYC)."]}}